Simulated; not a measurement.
{"material": "amorphous SiO₂/largely crystalline HfO₂ with an oxide layer of Pa, at 3.6×10¹⁴ cations/cm²", "family": "thinner and thicker dipole layers between amorphous silica and largely crystalline hafnia", "design": {"dopant": "Pa", "codopant": null, "share": 50, "cations": 4}, "added_cations_1e14_per_cm2": {"Pa": 3.63}, "method": "Learned potentials made this structure. NEP89 quenched the two films, and PET-MAD relaxed them, and then, with every mass set to 25 u, melted the middle of the stack at 5000 K, held it at 3200 K for 4.5 ps, cooled it to 1400 K in 9 ps and then to 100 K, and relaxed it. r²SCAN at 500 eV (PAW, Γ point, dipole correction) then relaxed it for up to 12 steps, towards 0.12 eV/Å. Atoms tagged 0 stayed where the potentials put them, and those tagged 2 moved as one body. The undoped stacks' and crystalline oxides' values were calculated beforehand in the DFT code, with the same PAW files. A threshold shift is the vacuum step of a blank, which is the same stack with a layer of HfO₂, less this stack's. The blank's layer has as many cations as this one. What HSE06 adds to the blank is taken from a blank with eight. No cell was tested for whether bonds still join the silica to the hafnia.", "check_against_measurements": "At this dose the method failed its check. With La, Al and Y, mean shifts from the blank were 0.165 V off, where predicting no shift gives 0.166, though the three came out in the measured order. From the stack with no layer, which wasn't the check's zero, they were 0.05 V off. The measured values were interpolated or scaled from other doses, and the other elements and quantities are unchecked at this one. No measured shift was compared for Pa.", "limits": "There is no silicon channel, gate metal or fixed charge, and the layer was put at the interface by hand. The potentials have no explicit long-range electrostatics. PET-MAD's energies favour large dipoles more than r²SCAN's do, so it probably exaggerates differences between layers. The slab's free faces can set its gap. The melt's height is fixed by an assumed volume for each oxide, which the added thickness mostly repeats.", "note": "This is one small glass. Its step scatters from glass to glass by 0.6 to 1.2 V, depending on the layer, so only the mean of many is a prediction. A state's shares are as the DFT code divides it among the atoms, and another division would give other shares.", "zero_of_the_shifts": "The blank only adds HfO₂ to HfO₂, which should shift nothing, yet its vacuum step lies 0.21 ± 0.05 V from that of the stack with no layer, for an unknown cause. So the zero of these shifts is unsure by about that much, and those from the blank were mostly more negative than the measured ones.", "threshold_shift_of_all_cells_V": {"mean": -0.233, "standard_error": 0.067, "cells": 126, "mean_from_the_stack_with_no_layer": -0.027}, "r2SCAN": {"vacuum_step_hafnia_less_silica_eV": -1.559, "slab_gap_eV": 2.959, "highest_filled_state_shares": {"Si": 0.01, "O": 0.92, "Hf": 0.03, "Pa": 0.04}, "lowest_empty_state_shares": {"Si": 0.0, "O": 0.1, "Hf": 0.01, "Pa": 0.89}, "threshold_shift_V": 0.028, "largest_force_left_eV_per_angstrom": 0.071, "dopants": {"Pa": {"effective_coordination_number": 5.19, "oxygen_bond_angstrom": 2.155, "share_of_its_oxygens_on_Si": 0.33, "share_of_its_oxygens_on_Hf": 0.71}}, "Si_O_Si_bridges": 43, "oxygens_on_one_Si": 10, "O_O_bonds": 0}, "structure_from_the_learned_potentials": {"cell_angstrom": [10.5, 10.5, 28.0], "elements": "Si O O Si O O O O O O O O O O Si O O O O Si O Si O Si O O O Si O O Si O Si Si O O O O O Si O O Si Si Si Si Si O O O O O O Si Si O O O Si Si Si Si O O O O O O Si Si O O O O Hf O O Hf Hf O O Hf O O O O O Hf Hf O O Hf Hf O O Hf O O O O O Hf O O O Hf Hf Hf O O Hf O O O Hf O O O O O O O O Hf O Hf Hf Hf Hf O O O O O O O O Hf Hf Hf Hf O O O O Pa O O O O O O O Pa O Pa O Pa", "tags": "10011111001101001000000010101101100110010001010000011001001111001111100122122122222111111222112121112121222112121222112211221121211122121222111111111111111111", "positions_angstrom": [[4.877, 5.117, 9.773], [6.033, 1.217, 6.249], [3.886, 8.082, 8.565], [1.148, 2.644, 12.932], [0.577, 4.04, 13.473], [9.727, 6.202, 13.49], [10.436, 1.082, 9.069], [5.868, 3.804, 10.039], [4.447, 2.524, 7.976], [1.002, 2.716, 5.213], [2.75, 2.646, 12.959], [7.566, 2.27, 11.203], [8.086, 0.843, 7.935], [1.69, 7.408, 9.756], [3.244, 1.565, 8.506], [6.092, 9.52, 7.782], [1.561, 5.895, 11.865], [9.304, 9.105, 7.984], [6.905, 5.936, 5.978], [1.547, 9.244, 5.816], [5.449, 5.414, 8.228], [9.769, 4.477, 8.445], [0.288, 3.91, 7.345], [2.596, 6.413, 5.939], [6.773, 10.489, 12.239], [10.462, 9.365, 5.537], [8.856, 9.935, 10.285], [6.982, 0.121, 6.952], [3.303, 0.732, 14.77], [3.167, 5.081, 9.802], [2.14, 1.703, 5.827], [7.829, 4.944, 11.31], [3.907, 1.674, 13.569], [4.805, 9.402, 8.752], [7.857, 9.764, 5.883], [8.675, 3.55, 9.24], [3.309, 5.59, 17.07], [8.753, 5.523, 7.755], [1.642, 5.239, 5.341], [0.679, 5.61, 13.273], [5.622, 3.816, 6.077], [9.032, 7.354, 5.92], [8.516, 5.862, 6.191], [7.739, 1.252, 12.425], [4.952, 2.414, 6.425], [0.974, 1.299, 10.332], [9.152, 8.893, 6.349], [4.192, 6.049, 5.92], [2.104, 0.169, 5.275], [2.278, 7.878, 5.234], [9.487, 4.816, 5.33], [0.594, 2.459, 11.404], [2.499, 1.706, 9.918], [5.515, 5.344, 6.592], [2.284, 7.912, 8.317], [5.258, 9.684, 10.259], [2.138, 6.531, 7.494], [2.01, 1.713, 7.463], [9.195, 0.024, 8.824], [9.856, 9.917, 11.584], [1.699, 5.795, 10.175], [7.492, 3.674, 10.397], [3.814, 0.082, 8.343], [1.738, 9.137, 7.42], [0.367, 5.089, 9.557], [7.69, 1.916, 13.892], [5.149, 6.07, 11.072], [4.895, 8.656, 12.55], [5.293, 10.036, 11.836], [0.465, 4.179, 5.755], [3.65, 2.209, 5.478], [4.298, 0.712, 12.3], [7.311, 10.061, 22.721], [2.063, 3.05, 22.738], [8.217, 7.397, 17.942], [2.063, 10.054, 22.726], [4.506, 6.547, 22.787], [2.549, 8.626, 18.672], [5.935, 3.05, 21.247], [9.75, 3.054, 22.784], [7.31, 3.057, 22.714], [0.69, 10.055, 21.255], [9.752, 6.557, 22.778], [3.79, 8.107, 15.226], [0.967, 10.031, 19.18], [1.528, 6.664, 18.764], [2.204, 8.83, 13.247], [4.866, 1.503, 18.209], [7.067, 4.479, 18.592], [2.063, 6.557, 22.737], [4.506, 3.045, 22.782], [0.692, 3.056, 21.264], [2.286, 4.621, 18.581], [0.786, 3.179, 19.173], [10.076, 4.805, 20.969], [2.274, 9.593, 15.053], [2.099, 8.302, 20.775], [1.809, 8.495, 16.835], [6.085, 0.022, 18.994], [8.661, 9.173, 18.63], [7.347, 8.304, 20.77], [1.112, 6.618, 16.521], [10.074, 8.306, 20.963], [6.528, 6.442, 18.888], [2.102, 4.807, 20.782], [8.605, 8.305, 22.352], [3.355, 1.297, 22.36], [7.989, 0.527, 18.74], [1.604, 6.286, 14.495], [7.349, 4.812, 20.766], [1.661, 1.321, 18.572], [4.506, 10.047, 22.785], [8.851, 5.307, 18.106], [9.752, 10.055, 22.778], [8.602, 1.305, 22.349], [7.346, 1.306, 20.763], [7.009, 7.608, 16.393], [4.792, 5.967, 13.972], [10.074, 1.308, 20.965], [4.819, 1.298, 20.963], [3.259, 0.119, 18.117], [0.237, 9.616, 15.094], [4.824, 4.801, 20.972], [3.355, 8.297, 22.36], [5.772, 3.039, 19.213], [6.597, 5.773, 12.62], [8.602, 4.805, 22.352], [6.65, 3.148, 15.186], [5.937, 10.051, 21.252], [3.188, 2.794, 18.345], [5.8, 1.921, 16.648], [9.87, 8.583, 12.407], [2.099, 1.31, 20.775], [4.823, 8.299, 20.969], [8.392, 2.7, 18.693], [7.312, 6.556, 22.731], [8.267, 0.608, 16.822], [0.693, 6.556, 21.26], [5.941, 6.551, 21.257], [3.358, 4.798, 22.365], [9.796, 3.475, 17.513], [0.63, 1.574, 14.011], [4.288, 7.89, 18.08], [5.089, 2.627, 14.055], [9.247, 0.641, 12.483], [5.058, 6.68, 16.536], [7.237, 7.489, 13.153], [0.859, 10.375, 11.108], [6.156, 4.693, 16.799], [9.751, 7.209, 16.492], [0.389, 1.67, 17.076], [8.744, 3.112, 15.907], [7.089, 4.756, 14.181], [3.497, 7.256, 13.148], [0.932, 4.667, 17.072], [8.901, 8.015, 14.29], [8.117, 9.782, 14.638], [9.505, 0.947, 15.224]]}, "structure_after_r2SCAN": {"cell_angstrom": [10.5, 10.5, 28.0], "elements": "Si O O Si O O O O O O O O O O Si O O O O Si O Si O Si O O O Si O O Si O Si Si O O O O O Si O O Si Si Si Si Si O O O O O O Si Si O O O Si Si Si Si O O O O O O Si Si O O O O Hf O O Hf Hf O O Hf O O O O O Hf Hf O O Hf Hf O O Hf O O O O O Hf O O O Hf Hf Hf O O Hf O O O Hf O O O O O O O O Hf O Hf Hf Hf Hf O O O O O O O O Hf Hf Hf Hf O O O O Pa O O O O O O O Pa O Pa O Pa", "tags": "10011111001101001000000010101101100110010001010000011001001111001111100122122122222111111222112121112121222112121222112211221121211122121222111111111111111111", "positions_angstrom": [[4.872, 5.054, 9.748], [6.033, 1.217, 6.249], [3.886, 8.082, 8.565], [1.222, 2.523, 12.908], [0.675, 3.919, 13.482], [9.783, 6.058, 13.329], [10.446, 1.073, 9.048], [5.876, 3.746, 10.0], [4.447, 2.524, 7.976], [1.002, 2.716, 5.213], [2.823, 2.557, 12.882], [7.605, 2.186, 11.127], [8.086, 0.843, 7.935], [1.708, 7.369, 9.755], [3.244, 1.565, 8.506], [6.092, 9.52, 7.782], [1.638, 5.772, 11.804], [9.304, 9.105, 7.984], [6.905, 5.936, 5.978], [1.547, 9.244, 5.816], [5.449, 5.414, 8.228], [9.769, 4.477, 8.445], [0.288, 3.91, 7.345], [2.596, 6.413, 5.939], [6.845, 10.393, 12.173], [10.462, 9.365, 5.537], [8.879, 9.912, 10.262], [6.982, 0.121, 6.952], [3.392, 0.628, 14.701], [3.169, 5.017, 9.723], [2.14, 1.703, 5.827], [7.844, 4.872, 11.24], [3.977, 1.593, 13.512], [4.805, 9.402, 8.752], [7.857, 9.764, 5.883], [8.683, 3.502, 9.184], [3.448, 5.427, 16.932], [8.753, 5.523, 7.755], [1.642, 5.239, 5.341], [0.742, 5.475, 13.189], [5.622, 3.816, 6.077], [9.032, 7.354, 5.92], [8.516, 5.862, 6.191], [7.803, 1.157, 12.332], [4.952, 2.414, 6.425], [0.991, 1.267, 10.302], [9.152, 8.893, 6.349], [4.192, 6.049, 5.92], [2.104, 0.169, 5.275], [2.278, 7.878, 5.234], [9.487, 4.816, 5.33], [0.598, 2.392, 11.402], [2.509, 1.71, 9.918], [5.515, 5.344, 6.592], [2.284, 7.912, 8.317], [5.292, 9.618, 10.245], [2.138, 6.531, 7.494], [2.01, 1.713, 7.463], [9.201, 0.025, 8.807], [9.923, 9.837, 11.517], [1.721, 5.744, 10.118], [7.504, 3.601, 10.335], [3.814, 0.082, 8.343], [1.738, 9.137, 7.42], [0.357, 5.073, 9.556], [7.756, 1.801, 13.807], [5.097, 5.974, 11.09], [4.981, 8.555, 12.531], [5.36, 9.941, 11.817], [0.465, 4.179, 5.755], [3.65, 2.209, 5.478], [4.37, 0.627, 12.253], [7.468, 9.863, 22.557], [2.22, 2.852, 22.574], [8.352, 7.199, 17.8], [2.22, 9.857, 22.562], [4.663, 6.349, 22.623], [2.674, 8.456, 18.514], [6.092, 2.852, 21.083], [9.907, 2.856, 22.62], [7.467, 2.86, 22.55], [0.847, 9.858, 21.091], [9.909, 6.36, 22.614], [3.786, 7.97, 15.069], [1.108, 9.852, 19.025], [1.658, 6.488, 18.618], [2.287, 8.741, 13.121], [4.992, 1.306, 18.056], [7.198, 4.291, 18.45], [2.22, 6.36, 22.573], [4.664, 2.847, 22.618], [0.849, 2.859, 21.1], [2.432, 4.42, 18.412], [0.926, 2.987, 19.012], [10.233, 4.607, 20.805], [2.315, 9.494, 14.929], [2.256, 8.105, 20.611], [1.891, 8.35, 16.701], [6.239, -0.159, 18.831], [8.823, 8.982, 18.45], [7.504, 8.107, 20.606], [1.252, 6.451, 16.416], [10.231, 8.108, 20.799], [6.646, 6.256, 18.732], [2.259, 4.61, 20.618], [8.762, 8.108, 22.188], [3.512, 1.1, 22.196], [8.147, 0.336, 18.595], [1.665, 6.195, 14.373], [7.506, 4.615, 20.602], [1.785, 1.134, 18.398], [4.663, 9.85, 22.621], [8.983, 5.12, 17.958], [9.909, 9.858, 22.614], [8.759, 1.107, 22.185], [7.503, 1.108, 20.599], [7.152, 7.413, 16.252], [4.899, 5.939, 13.973], [10.232, 1.111, 20.801], [4.976, 1.101, 20.799], [3.383, -0.07, 17.939], [0.265, 9.45, 14.964], [4.981, 4.604, 20.808], [3.512, 8.099, 22.196], [5.913, 2.843, 19.054], [6.647, 5.691, 12.58], [8.759, 4.607, 22.188], [6.734, 3.042, 15.095], [6.094, 9.853, 21.088], [3.322, 2.602, 18.19], [5.881, 1.754, 16.49], [9.945, 8.491, 12.32], [2.256, 1.112, 20.611], [4.98, 8.101, 20.805], [8.529, 2.538, 18.573], [7.469, 6.359, 22.567], [8.312, 0.49, 16.699], [0.85, 6.358, 21.096], [6.098, 6.354, 21.093], [3.515, 4.601, 22.201], [9.931, 3.299, 17.382], [0.763, 1.405, 13.961], [4.412, 7.741, 17.88], [5.155, 2.571, 13.965], [9.322, 0.56, 12.436], [5.186, 6.528, 16.365], [7.369, 7.386, 13.06], [0.914, 10.312, 11.031], [6.247, 4.539, 16.672], [9.886, 7.009, 16.363], [0.459, 1.464, 16.936], [8.848, 2.944, 15.79], [7.189, 4.662, 14.104], [3.555, 7.158, 13.038], [1.062, 4.491, 16.93], [9.029, 7.87, 14.189], [8.226, 9.645, 14.511], [9.529, 0.797, 15.073]]}, "run_times": ["melt and quench of 2 cells with the learned potential PET-MAD, 64 runs (158 atoms): 2,570 to 5,644 s each on 4 vCPUs (AMD EPYC, Intel Xeon).", "r²SCAN relaxation, 128 runs (158 atoms): 248 to 4,506 s each on 16 vCPUs (AMD EPYC, Intel Xeon).", "HSE06 single point, 4 runs (158 atoms): 393 to 903 s each on 16 vCPUs (AMD EPYC, Intel Xeon)."]}